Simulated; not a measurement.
{"formula": "Gd2ZrO5", "space_group": "Cmcm", "property": "thermal expansion", "method": {"name": "the quasi-harmonic approximation to first order (Grüneisen's relation), by finite displacements in r²SCAN", "program": "The DFT code for the forces and stresses, with our own scripts for the phonons and their sums", "known_error": "In our test of r²SCAN on 31 insulators without moments, mostly simple and all bonded in three dimensions, the mean coefficient near 300 K was typically 9% from the measured one, and nine in ten were within 20%, while the seven whose axes were compared, all uniaxial, were typically 1 × 10⁻⁶/K off along an axis and 4 at worst, which a crystal that expands more may exceed."}, "notes": ["The phonons are frozen waves at 5 special wavevectors, in supercells of up to 64 atoms, with the crystal pulled and pushed by up to 0.8%.", "The modes and the stiffness are kept as at 0 K, so above 300 K a real crystal's coefficient usually rises further than these do.", "The full quasi-harmonic approximation, which lets the crystal soften as it swells and here, as a simplification, takes each frequency as a straight line in the strain, tends to overshoot in insulators.", "The listed modes are at the volume of 0 K, and their Grüneisen parameters are for pressure from all sides. A single mode's is less sure than a group's, above all at a low frequency.", "Left out are defects, melting and other changes of phase, and any anharmonicity beyond the modes' shift with strain.", "The spins are held in their order of 0 K at every temperature, so the change of volume as that order is lost, as in Invar, is left out too, as is their heat capacity.", "Heat's excitation of an ion's low-lying d or f levels isn't calculated, so where such levels are unequally filled the axes can be far off.", "A mean coefficient is over the directions, and at one temperature unless a range is named. The bulk moduli are Reuss's bound. Those at 0 and 300 K are the static lattice's at those temperatures' volumes, so they have only the softening that comes from swelling. The modes are grouped by frequency, and their Grüneisen parameters are weighted by heat capacity. Those, the thermal pressures and any compliances are at the volume of 0 K with zero-point motion, and the mean coefficient is the thermal pressure over three times the modulus there.", "Wavevectors q are in the reciprocal axes of the conventional cell. After ≡ comes the shortest equivalent one.", "The remaining notes are on the crystal's structure and ground state.", "The gap in r²SCAN is typically 20 to 30% too narrow, by our tests.", "r²SCAN can choose the wrong magnetic order, or give one to a crystal that really has none."], "values": {"mean_linear_expansion_at_300_K_1e-6_per_K": 4.3, "expansion_by_axis_at_300_K_1e-6_per_K": {"a": 5.6, "b": 2.1, "c": 5.1}, "thermal_pressure_by_axis_at_300_K_MPa_per_K": {"a": 1.9, "b": 1.6, "c": 1.9}, "compliances_at_0_K_per_TPa": {"S11": 6.76, "S22": 5.56, "S33": 5.02, "S12": -2.59, "S13": -1.4, "S23": -1.16}, "mean_linear_expansion_by_temperature_1e-6_per_K": {"100 K": 1.0, "200 K": 3.1, "300 K": 4.3, "400 K": 4.9, "500 K": 5.2, "700 K": 5.5, "1000 K": 5.7, "1300 K": 5.8}, "mean_linear_expansion_from_300_to_1000_K_1e-6_per_K": 5.3, "fully_quasi_harmonic_expansion_at_300_K_1e-6_per_K": 4.4, "mean_gruneisen_parameter_at_300_K": 0.88, "mean_frequency_by_third_of_the_modes_cm-1": {"lowest": 124, "middle": 291, "highest": 522}, "gruneisen_parameter_by_third_of_the_modes": {"lowest": 0.1, "middle": 1.4, "highest": 1.4}, "part_of_mean_expansion_by_third_of_the_modes_1e-6_per_K": {"lowest": 0.2, "middle": 2.3, "highest": 1.7}, "thermal_pressure_at_300_K_MPa_per_K": 1.8, "zero_point_swelling_percent_of_volume": 0.51, "volume_at_300_K_Å3_per_atom": 16.28, "density_at_300_K_g_per_cm3": 6.19, "static_bulk_modulus_GPa": 144, "bulk_modulus_at_0_K_GPa": 142, "bulk_modulus_at_300_K_GPa": 141, "heat_capacity_at_constant_pressure_at_300_K_J_per_K_mol_atoms": 20.3, "specific_heat_at_300_K_J_per_g_K": 0.334, "calculated_wavevectors": [{"at": "q = (0, 0, 1/2)", "percent_of_zone": 12.5, "modes_as_cm-1_and_gruneisen_parameter": [[46, -0.2], [46, -0.2], [46, 0.3], [46, 0.3], [90, 1.2], [90, 1.2], [110, 1.0], [110, 1.0], [116, -2.3], [116, -2.3], [129, 1.1], [129, 1.1], [147, 1.5], [147, 1.5], [149, -1.9], [149, -1.9], [203, -2.07], [203, -2.07], [221, 1.59], [221, 1.59], [230, 1.61], [230, 1.61], [268, 1.39], [268, 1.39], [319, 1.32], [319, 1.32], [365, 3.7], [365, 3.7], [370, 1.03], [370, 1.03], [375, 1.47], [375, 1.47], [406, 1.46], [406, 1.46], [440, 1.47], [440, 1.47], [453, 1.13], [453, 1.13], [478, 2.08], [478, 2.08], [520, 0.87], [520, 0.87], [524, 1.84], [524, 1.84], [666, 1.26], [666, 1.26], [682, 1.27], [682, 1.27]]}, {"at": "q = (0, 1/2, 1/2)", "percent_of_zone": 25.0, "modes_as_cm-1_and_gruneisen_parameter": [[50, -1.3], [50, -1.3], [70, 0.3], [70, 0.3], [101, -1.2], [101, -1.2], [104, 1.0], [104, 1.0], [118, 0.8], [118, 0.8], [126, 1.2], [126, 1.2], [146, 1.4], [146, 1.4], [148, -3.0], [148, -3.0], [207, -1.8], [207, -1.8], [209, 1.83], [209, 1.83], [230, 1.53], [230, 1.53], [274, 1.43], [274, 1.43], [308, 1.28], [308, 1.28], [358, 1.78], [358, 1.78], [365, 3.69], [365, 3.69], [371, 1.11], [371, 1.11], [400, 0.93], [400, 0.93], [441, 1.42], [441, 1.42], [462, 1.22], [462, 1.22], [478, 2.08], [478, 2.08], [524, 1.84], [524, 1.84], [528, 0.97], [528, 0.97], [618, 1.4], [618, 1.4], [715, 1.27], [715, 1.27]]}, {"at": "q = (1, 0, 1/2) ≡ (0, 1, 1/2)", "percent_of_zone": 12.5, "modes_as_cm-1_and_gruneisen_parameter": [[55, -2.3], [55, -2.3], [81, -0.5], [81, -0.5], [95, -1.6], [95, -1.6], [107, 1.3], [107, 1.3], [116, 1.9], [116, 1.9], [127, 1.1], [127, 1.1], [149, -3.5], [149, -3.5], [168, 1.4], [168, 1.4], [186, 1.97], [186, 1.97], [210, -1.59], [210, -1.59], [226, 1.7], [226, 1.7], [284, 1.47], [284, 1.47], [295, 1.28], [295, 1.28], [353, 1.79], [353, 1.79], [365, 3.67], [365, 3.67], [370, 1.09], [370, 1.09], [404, 0.85], [404, 0.85], [440, 1.33], [440, 1.33], [462, 1.29], [462, 1.29], [478, 2.08], [478, 2.08], [523, 1.85], [523, 1.85], [534, 0.99], [534, 0.99], [600, 1.49], [600, 1.49], [721, 1.29], [721, 1.29]]}, {"at": "q = (1/2, 1/2, 1/2)", "percent_of_zone": 25.0, "modes_as_cm-1_and_gruneisen_parameter": [[88, 0.5], [88, 0.5], [99, 0.7], [99, 0.7], [112, 1.0], [112, 1.0], [134, 1.1], [134, 1.1], [151, -2.3], [151, -2.3], [165, 0.7], [165, 0.7], [171, 0.8], [171, 0.8], [206, 0.18], [206, 0.18], [237, 1.79], [237, 1.79], [247, 1.73], [247, 1.73], [264, 1.16], [264, 1.16], [293, 1.3], [293, 1.3], [311, 0.7], [311, 0.7], [319, 0.9], [319, 0.9], [328, 1.87], [328, 1.87], [338, 1.5], [338, 1.5], [361, 1.58], [361, 1.58], [415, 1.21], [415, 1.21], [440, 1.23], [440, 1.23], [499, 2.18], [499, 2.18], [530, 1.82], [530, 1.82], [604, 1.39], [604, 1.39], [631, 1.44], [631, 1.44], [700, 1.31], [700, 1.31]]}, {"at": "q = (1/2, 0, 1/2)", "percent_of_zone": 25.0, "modes_as_cm-1_and_gruneisen_parameter": [[93, 1.4], [93, 1.4], [100, 0.1], [100, 0.1], [111, 1.0], [111, 1.0], [135, 1.3], [135, 1.3], [147, -1.7], [147, -1.7], [152, -0.4], [152, -0.4], [181, 1.02], [181, 1.02], [212, 0.2], [212, 0.2], [234, 1.88], [234, 1.88], [249, 1.6], [249, 1.6], [264, 1.17], [264, 1.17], [289, 0.98], [289, 0.98], [311, 1.09], [311, 1.09], [316, 1.3], [316, 1.3], [330, 1.58], [330, 1.58], [343, 1.23], [343, 1.23], [358, 1.68], [358, 1.68], [416, 1.21], [416, 1.21], [440, 1.22], [440, 1.22], [499, 2.19], [499, 2.19], [530, 1.83], [530, 1.83], [604, 1.39], [604, 1.39], [631, 1.44], [631, 1.44], [700, 1.31], [700, 1.31]]}]}, "structure": {"cell": {"a": 4.135, "b": 11.406, "c": 10.972}, "sites": [["Gd", "8f", 0, 0.1397, 0.0674], ["Zr", "4c", 0, 0.8252, 0.25], ["O", "4c", 0, 0.2671, 0.25], ["O", "8f", 0, 0.049, 0.6193], ["O", "8f", 0, 0.2884, 0.5883]], "relaxed_in": "r²SCAN", "starting_structure": "a calculated one, made by putting other elements into a structure from the Materials Project or the Crystallography Open Database and relaxing it with the learned potential PET-OMat"}, "ground_state": {"method": "r²SCAN", "program": "dft", "energy_above_hull_meV_per_atom": 54, "magnetic_order": "antiferromagnetic"}, "notes_on_the_results": {"notes": ["As a check, a set that samples the zone more coarsely (2 special wavevectors, in supercells of up to 32 atoms) gives a mean coefficient of 4.4 × 10⁻⁶/K and a mean Grüneisen parameter of 0.91, both at 300 K. Along an axis the two sets' coefficients differ by up to 0.6 × 10⁻⁶/K. Both sets were chosen by the learned potential PET-OMat, which gives 4.8 × 10⁻⁶/K for the mean coefficient at 300 K, on a structure that the potential relaxed and DFT didn't.", "In the coarser set of wavevectors, the Grüneisen parameters of the groups of modes differ by up to 0.08, and their mean frequencies by up to 1%.", "Modes with a negative Grüneisen parameter, which stiffen as the crystal swells, take 1.2 × 10⁻⁶/K from the mean coefficient, which is 22% of what the rest adds. In the coarser set that share is 19%. They lie at 138 cm⁻¹ on average, with 57% of their kinetic energy on O.", "In DFT the crystal has no imaginary mode at the wavevectors that were calculated for these numbers, near the volume that zero-point motion gives it. It is stable throughout the zone in the learned potential PET-OMat, on a structure that the potential relaxed and DFT didn't.", "A separate calculation of its harmonic spectrum, by frozen waves, found no imaginary mode at its own wavevectors."]}, "run_times": {"this_property": ["The learned potential PET-OMat, relaxation, and quasi-harmonic phonons in supercells (16-atom unit cell): 2.7 min on 4 vCPUs (AMD EPYC).", "r²SCAN single point, 32 runs (16 atoms, 80 k-points, spin-polarised): 38 to 85 s each on 4 vCPUs (Intel Xeon), summing to 34 min.", "r²SCAN single point, 252 runs (spin-polarised): from 25 s (32 atoms, 24 k-points) to 3.6 min (64 atoms, 12 k-points) on 16 vCPUs, summing to 4.5 h.", "Together these used 74 vCPU-hours."]}}